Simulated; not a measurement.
{"formula": "Ba3TiS5", "space_group": "I4/mcm", "property": "point defect", "of": {"defect": "Cl on S's site", "site": ["S", "4c", 0, 0, 0]}, "method": {"name": "HSE06 supercell at one k-point, with the atoms held where r²SCAN+rVV10 left them after a search in PBEsol, and corrected for its size", "program": "VASP 6.6.1, with our DFT code for the band gap and the permittivities, and pydefect 0.10.1 for the correction", "known_error": "Twenty donors' levels were 0.13 eV from measured ones on average, but the eight deeper than 0.1 eV were 0.3 off and the worst 1.2."}, "notes": ["Charges from +1 to −1 were calculated, in a supercell of 72 atoms whose images lie 11.9 Å apart. There, at one mean-value k-point, away from Γ, VASP relaxed eleven defect structures with PBEsol, and then, with r²SCAN+rVV10, the best at each charge that the defect held. A relaxation stops, often at its first step in the second functional, once it is predicted to gain under 4 meV more in the first or 8 meV in the second, and that gain is counted. One that runs out of steps may have up to 50 meV left. The size correction (after Kumagai and Oba) uses a static permittivity of 14 to 24 by axis. Of two sites it is on the one that is lowest at a charge of +1, by 1.30 eV in PBEsol. Its other charges were started only there, and on another site its levels may differ.", "Only the nearest neighbours are listed, so longer bonds may be left out.", "A shallow level's depth isn't the hybrid's own, since the model takes its mass and permittivity from the study in r²SCAN.", "The remaining notes are on the crystal's structure and ground state.", "The gap in r²SCAN+rVV10 is typically 20 to 30% too narrow, by our tests."], "caution": "Some of these results are doubtful; see the notes after them.", "structure": {"cell": {"a": 8.421, "c": 13.869}, "sites": [["Ba", "4a", 0, 0, 0.25], ["Ba", "8h", 0.1612, 0.6612, 0], ["Ti", "4b", 0, 0.5, 0.25], ["S", "4c", 0, 0, 0], ["S", "16l", 0.1492, 0.6492, 0.3478]], "relaxed_in": "r²SCAN+rVV10", "starting_structure": "a measured one from the Crystallography Open Database"}, "values": {"host_band_gap_eV": 2.21, "stable_charges": [1, 0], "transition_levels": [{"charges": "+1/0", "above_valence_band_eV": 2.11, "below_conduction_band_eV": 0.1, "kind": "shallow donor"}]}, "ground_state": {"method": "r²SCAN+rVV10", "program": "our DFT code", "energy_above_hull_meV_per_atom": 0, "magnetic_order": "none"}, "notes_on_the_results": {"notes": ["VASP then ran HSE06 on two of the defect's structures and on the perfect cell, with the atoms held. Those are the states that were stable in r²SCAN or might become so, and the hybrid hasn't tested any other charge. The valence-band top is the perfect cell's highest level, moved by r²SCAN's step from its k-point to the true top, and the gap of 2.2 eV is HSE06's by our DFT code.", "As the Fermi level rises through the gap, the defect's charge goes from +1 to 0. (+1/0) is shallow: no deeper state of its electron was found, and a hydrogen-like model with a calculated band mass of 2 free-electron masses binds it by roughly 0.1 eV. No negative state was found to be stable in the gap.", "Counting from the valence-band top, the study from r²SCAN+rVV10's energies, in the same gap, has (+1/0) shallow, about 0.1 eV from the conduction-band bottom by a hydrogen-like model.", "At a charge of +1, it has 6 Ba at 3.24 to 3.69 Å and 8 S at 3.78 Å, where S had 6 Ba at 3.16 to 3.47 Å and 8 S at 3.84 Å.", "In HSE06 some of the charge is in a band at a charge of 0, so that state is left out.", "At a charge of −1 the extra electrons spread widely from each of the search's usual starting structures that settled in PBEsol, whose conduction band lies too low. So four distorted starting structures were relaxed again at a k-point where that band lies 0.29 eV higher. None gave a settled structure with those electrons localised in the gap. A DX centre isn't ruled out.", "These further numbers aren't settled. A state at a charge of 0 isn't counted, since some of the charge is in a band. If it is counted, then by HSE06's own states, at +1 and 0, (+1/0) lies 0.10 eV below the conduction-band bottom. The energy of so spread an electron depends on the cell. At its one k-point, the perfect crystal's lowest empty level lies 0.09 eV above the conduction-band bottom, and the electron gains up to 0.07 eV by exchange with itself."]}, "run_times": {"this_property": ["Our DFT code, r²SCAN single point, 2 runs (18 atoms): 11 s (3×3×3 k-mesh) and 15 s (75 k-points) on 4 vCPUs (AMD EPYC).", "Our DFT code, r²SCAN single point with band energies (18 atoms, 3×3×3 k-mesh, bands at 38 k-points): 11 s on 16 vCPUs (AMD EPYC).", "Our DFT code, r²SCAN single point with band energies, 2 runs (18 atoms): 17 s (75 k-points, bands at 4 k-points) and 19 s (3×3×3 k-mesh, bands at 17 k-points) on 4 vCPUs (AMD EPYC).", "Our DFT code, HSE06 single point with band energies (18 atoms, 3×3×3 k-mesh, bands at 3 k-points): 1.9 min on 16 vCPUs (AMD EPYC).", "Our DFT code, r²SCAN DFPT Γ-point phonons, permittivity and Born charges with their ground state (18 atoms, 32 k-points, further k-points of its own for the field's response): 56 s on 16 vCPUs (AMD EPYC).", "pydefect, finite-size charge corrections, 11 runs: 2 to 3 s each on 4 vCPUs (AMD EPYC), summing to 27 s.", "Its runs, timed or not, include those on the perfect crystal, and the semilocal search for the defect's structures."]}}